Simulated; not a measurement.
{"formula": "Tl2AgTeO6", "space_group": "R3", "property": "relaxed structure and formation energy", "method": {"name": "r²SCAN", "program": "our DFT code", "known_error": "On oxides and halides in our tests, it missed measured formation enthalpies by 0.07 eV per atom and volumes by 1% on average. Its competing phases and elements may have used any of our builds. Put on one zero, their energies agreed within 0.13 meV per atom in nine of ten, but about one magnetic run in fifty ended in another state."}, "notes": ["The values with spin–orbit coupling rest on a further run, with no atom moved. All the others leave it out. In our tests on six compounds, our DFT code and VASP differed by 0.01 eV per atom on average in the coupling's effect on the formation energy.", "The hull is built from a list of measured and predicted phases of these elements, in the same method. Most of those were relaxed by a learned potential and then loosely by DFT, which in a few left the potential's cell as it was.", "In our tests the cohesive energies of 22 transition metals missed by 0.4 eV per atom on average, and a compound carries its elements' errors in proportion.", "Without spin–orbit coupling, which lowers free atoms of Tl, Pb, Bi and Po, the cohesive energy is too high.", "The states at the Fermi level are averaged over about 0.1 eV.", "A label such as Tl1 counts that element's sites, in the structure's order.", "The formation energy is relative to hcp Tl, fcc Ag, trigonal Te and O₂ molecules.", "Our list of phases has no other structure of this formula, so none was compared."], "values": {"formation_energy_eV_per_atom": -0.779, "energy_above_hull_meV_per_atom": 74, "cohesive_energy_eV_per_atom": 3.41, "band_gap_eV": 0.0, "states_at_fermi_level_per_eV_per_atom": 0.22, "unenhanced_sommerfeld_coefficient_mJ_per_K2_per_mol_of_atoms": 0.51, "density_g_per_cm3": 8.45, "volume_Å3_per_atom": 14.55, "magnetic_order": "none", "formation_energy_with_spin_orbit_eV_per_atom": -0.748, "band_gap_with_spin_orbit_eV": 0.0, "states_at_fermi_level_with_spin_orbit_per_eV_per_atom": 0.22, "dimensions_of_bonding": 3, "is_polar": true, "nearest_neighbours_Å": {"Te–O": 1.95, "Tl–O": 2.23, "Ag–O": 2.34}, "neighbours": {"Tl1": "6 O (3 at 2.23 and 3 at 2.36 Å)", "Tl2": "6 O (3 at 2.35 and 3 at 2.58 Å)", "Ag": "6 O (3 at 2.34 and 3 at 2.74 Å) [AgO₆ octahedron, uneven bonds, angles 74 to 105°]", "Te": "6 O (3 at 1.95 and 3 at 1.97 Å) [TeO₆ octahedron, angles 85 to 95°]", "O1": "1 Te at 1.97 Å, 2 Tl at 2.23 and 2.58 Å and 1 Ag at 2.34 Å", "O2": "1 Te at 1.95 Å, 2 Tl at 2.35 and 2.36 Å and 1 Ag at 2.74 Å"}, "shortest_distances_of_other_pairs_Å": {"Tl–Ag": 3.37, "Tl–Tl": 3.98}, "lowest_mixture_of_other_formulas": [{"formula": "Tl2TeO6", "space_group": "P321", "share_of_atoms": 0.692, "formation_energy_eV_per_atom": -0.948, "structure_is_from": "the Materials Project"}, {"formula": "Ag13O6Te", "space_group": "Fm-3c", "share_of_atoms": 0.154, "formation_energy_eV_per_atom": -0.331, "structure_is_by_analogy": true}, {"formula": "Tl2TeO4", "space_group": "C2/c", "share_of_atoms": 0.081, "formation_energy_eV_per_atom": -1.008, "structure_is_from": "our own calculations"}, {"formula": "Tl6TeO12", "space_group": "R-3", "share_of_atoms": 0.073, "formation_energy_eV_per_atom": -0.887, "structure_is_from": "the Materials Project"}], "energy_above_that_mixture_meV_per_atom": 74}, "structure": {"cell": {"a": 5.705, "c": 15.486}, "sites": [["Tl", "3a", 0, 0, 0], ["Tl", "3a", 0, 0, 0.4774], ["Ag", "3a", 0, 0, 0.2174], ["Te", "3a", 0, 0, 0.6895], ["O", "9b", 0.0126, 0.7359, 0.6107], ["O", "9b", 0.0366, 0.3051, 0.7571]], "relaxed_in": "r²SCAN", "before_relaxation": {"source": "a calculated one from the Alexandria database", "space_group": "R3", "cell": {"a": 5.791, "c": 15.843}, "sites": [["Tl", "3a", 0, 0, 0], ["Tl", "3a", 0, 0, 0.4757], ["Ag", "3a", 0, 0, 0.2247], ["Te", "3a", 0, 0, 0.6844], ["O", "9b", 0.0194, 0.74, 0.6056], ["O", "9b", 0.0294, 0.3031, 0.7513]]}}, "notes_on_the_results": {"notes": ["DFT reaches this structure both by itself and after a learned potential has taken the relaxation's first steps. No distortion of lower symmetry was looked for, except any that an order of spins or orbitals brings, so the crystal may be unstable against one.", "Through its 6 O, Tl1 shares a face with 1 Ag, edges with 3 Te, and corners with 6 Tl (Tl–O–Tl 115 to 133°) and 3 Ag. Through its 6 O, Tl2 shares a face with 1 Te, edges with 3 Ag, and corners with 6 Tl (Tl–O–Tl 115 to 133°) and 3 Te. Through its 6 O, Ag shares a face with 1 Tl, edges with 3 Tl, and corners with 3 Tl and 6 Te. Through its 6 O, Te shares a face with 1 Tl, edges with 3 Tl, and corners with 3 Tl and 6 Ag.", "No lower state came from starting with parallel or opposed spins."]}, "run_times": {"relaxation_and_ground_state": ["The learned potential PET-MAD, first guess at the structure, which DFT may not use (10 atoms): 13 s on 4 vCPUs (AMD EPYC).", "Our DFT code, r²SCAN single point, 6 runs (10 atoms): from 7 s (4×4×4 k-mesh, spin-polarised) to 29 s (6×6×6 k-mesh, spin-polarised, light settings) on 4 vCPUs, summing to 1.9 min.", "Our DFT code, r²SCAN single point, 3 runs (20 atoms, 108 k-points, spin-polarised, light settings): 14 s to 2.1 min each on 16 vCPUs (Intel Xeon), summing to 4.3 min.", "Our DFT code, r²SCAN relaxation, 3 runs (10 atoms): from 8 s (9×9×9 k-mesh, 3 steps) to 20 s (320 k-points, 8 steps) on 16 vCPUs, summing to 46 s.", "Our DFT code, r²SCAN relaxation, 2 runs (10 atoms, 100 k-points): 8 s (4 steps) and 10 s (6 steps) on 4 vCPUs (AMD EPYC).", "Our DFT code, r²SCAN single point with band energies (10 atoms, 7×7×7 k-mesh, bands at 294 k-points): 27 s on 16 vCPUs (Intel Xeon).", "Our DFT code, r²SCAN single point with density of states (10 atoms, 5×5×5 k-mesh, 10×10×10 k-mesh for the density of states): 16 s on 16 vCPUs (Intel Xeon).", "Our DFT code, r²SCAN+SOC single point with density of states (10 atoms, 5×5×5 k-mesh, 10×10×10 k-mesh for the density of states): 38 s on 16 vCPUs (Intel Xeon).", "Together these used 1.9 vCPU-hours."]}}